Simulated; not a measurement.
{"formula": "Zr2TiO6", "space_group": "P4_2/mnm", "property": "electric field gradients and quadrupole couplings", "method": {"name": "r²SCAN", "program": "dft", "known_error": "In our tests on 74 crystals, 83 quadrupole couplings of various elements lay typically 10% from the measured ones, and within 25% four times in five, though small ones can be far off."}, "notes": ["The gradients are for atoms at rest. Vzz is the tensor's principal value of largest size. A coupling is the size of eQVzz/h, for the isotope's tabulated quadrupole moment Q (Stone, IAEA, INDC(NDS)-0833, 2021). A site's number counts its element's sites in the structure's order.", "The remaining notes are on the crystal's structure and ground state.", "The gap in r²SCAN is typically 20 to 30% too narrow, by our tests."], "values": {"sites": {"Zr": {"Vzz_1e21_V_per_m2": 6.63, "asymmetry": 0.73, "isotope": "91Zr", "quadrupole_coupling_size_MHz": 28.2, "highest_NQR_line_MHz": 7.81}, "Ti": {"Vzz_1e21_V_per_m2": -2.22, "asymmetry": 0.1, "Vzz_axis": "along c", "isotope": "49Ti", "quadrupole_coupling_size_MHz": 13.2, "highest_NQR_line_MHz": 2.84}, "O1": {"Vzz_1e21_V_per_m2": 2.91, "asymmetry": 0.71, "isotope": "17O", "quadrupole_coupling_size_MHz": 1.8, "highest_NQR_line_MHz": 0.499}, "O2": {"Vzz_1e21_V_per_m2": 1.66, "asymmetry": 0.77, "isotope": "17O", "quadrupole_coupling_size_MHz": 1.03, "highest_NQR_line_MHz": 0.283}}}, "structure": {"cell": {"a": 4.776, "c": 9.473}, "sites": [["Zr", "4e", 0, 0, 0.3327], ["Ti", "2a", 0, 0, 0], ["O", "4f", 0.2951, 0.2951, 0], ["O", "8j", 0.3099, 0.3099, 0.3425]], "relaxed_in": "r²SCAN", "starting_structure": "a calculated one from the Alexandria database"}, "ground_state": {"method": "r²SCAN", "program": "dft", "energy_above_hull_meV_per_atom": 66, "magnetic_order": "none"}, "run_times": {"this_property": ["r²SCAN single point with electric field gradients (18 atoms, 192 k-points): 8 s on 4 vCPUs (AMD EPYC)."]}}